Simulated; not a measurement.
{"material": "amorphous SiO₂/largely crystalline HfO₂ with an oxide layer of 75% Ta and 25% In", "family": "dipole layers between amorphous silica and largely crystalline hafnia", "design": {"dopant": "In", "codopant": "Ta", "share": 75}, "added_cations_1e14_per_cm2": {"In": 1.81, "Ta": 5.44}, "method": "Learned potentials made this structure. NEP89 quenched the two films, and PET-MAD relaxed them, and then, with every mass set to 25 u, melted the middle of the stack at 5000 K, held it at 3200 K for 4.5 ps, cooled it to 1400 K in 9 ps and then to 100 K, and relaxed it. r²SCAN at 500 eV (PAW, Γ point, dipole correction) then relaxed it for up to 12 steps, towards 0.12 eV/Å. Atoms tagged 0 stayed where the potentials put them, and those tagged 2 moved as one body. The undoped stacks' and crystalline oxides' values were calculated beforehand in the DFT code, with the same PAW files. A threshold shift is the vacuum step of a blank, which is the same stack with a layer of HfO₂, less this stack's.", "check_against_measurements": "This method missed its check: for six elements, differences between mean shifts were 0.32 V off, where 0.25 was allowed and predicting no change gives 0.44. That supports a large change's direction, and not its size. The other quantities are unchecked. No measured shift was compared for In.", "limits": "There is no silicon channel, gate metal or fixed charge, and the layer was put at the interface by hand. The potentials have no explicit long-range electrostatics. PET-MAD's energies favour large dipoles more than r²SCAN's do, so it probably exaggerates differences between layers. The slab's free faces can set its gap. The melt's height is fixed by an assumed volume for each oxide, which the added thickness mostly repeats.", "note": "This is one small glass. Its step scatters from glass to glass by 0.6 to 1.2 V, depending on the layer, so only the mean of many is a prediction. A state's shares are as the DFT code divides it among the atoms, and another division would give other shares.", "zero_of_the_shifts": "The blank only adds HfO₂ to HfO₂, which should shift nothing, yet its vacuum step lies 0.26 ± 0.05 V from that of the stack with no layer, for an unknown cause. So the zero of these shifts is unsure by about that much, and those from the blank were mostly more negative than the measured ones. This layer's mean shift is negative from the blank and positive from the stack with no layer, so the calculation doesn't show which way it moves a threshold.", "threshold_shift_of_all_cells_V": {"mean": -0.148, "standard_error": 0.063, "cells": 125, "mean_from_the_stack_with_no_layer": 0.108}, "r2SCAN": {"vacuum_step_hafnia_less_silica_eV": -0.828, "slab_gap_eV": 3.741, "highest_filled_state_shares": {"Si": 0.0, "O": 0.96, "Hf": 0.04, "In": 0.0, "Ta": 0.01}, "lowest_empty_state_shares": {"Si": 0.01, "O": 0.45, "Hf": 0.1, "In": 0.15, "Ta": 0.29}, "threshold_shift_V": -0.798, "largest_force_left_eV_per_angstrom": 0.111, "dopants": {"In": {"effective_coordination_number": 4.4, "oxygen_bond_angstrom": 2.08, "share_of_its_oxygens_on_Si": 0.33, "share_of_its_oxygens_on_Hf": 0.78}, "Ta": {"effective_coordination_number": 4.85, "oxygen_bond_angstrom": 1.927, "share_of_its_oxygens_on_Si": 0.25, "share_of_its_oxygens_on_Hf": 0.68}}, "Si_O_Si_bridges": 42, "oxygens_on_one_Si": 12, "O_O_bonds": 0}, "structure_from_the_learned_potentials": {"cell_angstrom": [10.5, 10.5, 30.0], "elements": "Si Si O O Si O O Si O Si Si Si O O O O Si Si O O O O Si O O O O O Si O Si O O O O O Si O Si O Si O O O O O O O O O Si O Si Si Si Si O Si O O O O O Si Si O O O O O O Si O O O O O O Hf O O O O O Hf O O Hf O Hf O O Hf O O O Hf Hf O Hf Hf O O Hf O O O O Hf Hf O Hf Hf Hf O O O O Hf O O O O O O O Hf O Hf Hf O O Hf O O O O Hf Hf Hf O Hf O O O O O O In Ta In O Ta O Ta O O O O O Ta O O O O Ta O O O Ta", "tags": "10011110111001011101001010100101101010011100011111101000111000010011101011221221211222222111112112122221121222212121111222111111212221212121112211111111111111111111111111", "positions_angstrom": [[8.913, 5.978, 14.09], [10.06, 7.42, 6.499], [2.42, 7.739, 7.637], [3.522, 8.348, 10.08], [3.365, 4.742, 13.129], [0.821, 3.386, 9.788], [6.493, 5.518, 10.407], [6.4, 3.985, 7.045], [5.327, 10.048, 10.664], [2.504, 9.757, 13.657], [7.432, 2.636, 11.579], [7.18, 6.887, 6.192], [9.618, 8.591, 7.55], [2.769, 0.859, 13.943], [2.889, 2.609, 8.561], [1.045, 9.515, 12.984], [0.985, 3.928, 11.329], [7.801, 4.85, 9.707], [6.654, 5.325, 6.102], [0.598, 5.508, 11.252], [2.307, 5.9, 5.841], [6.117, 7.909, 5.462], [5.344, 4.701, 11.188], [0.992, 3.598, 7.035], [4.251, 4.249, 10.121], [8.722, 7.001, 5.633], [9.978, 7.878, 11.479], [6.251, 1.048, 8.609], [8.091, 9.01, 7.915], [6.001, 3.335, 11.773], [3.432, 8.661, 8.487], [2.729, 0.392, 10.768], [7.645, 4.08, 17.356], [0.709, 1.144, 8.483], [8.283, 3.531, 10.553], [4.889, 4.062, 7.615], [9.724, 6.318, 11.252], [2.571, 5.163, 8.316], [4.986, 8.916, 6.087], [0.43, 9.958, 10.378], [1.621, 0.187, 9.526], [9.057, 10.139, 12.436], [0.806, 8.001, 5.595], [0.138, 6.085, 7.259], [6.625, 2.439, 6.464], [4.492, 0.382, 16.102], [7.243, 1.088, 11.066], [9.754, 4.603, 19.402], [0.12, 2.977, 12.282], [8.941, 5.985, 9.854], [3.802, 9.666, 11.041], [2.778, 10.134, 8.48], [10.373, 9.407, 11.827], [1.266, 2.675, 8.37], [3.678, 4.028, 8.681], [6.469, 0.862, 6.984], [4.588, 5.506, 12.345], [6.527, 7.813, 14.956], [4.065, 3.479, 13.892], [7.447, 4.266, 8.244], [7.717, 10.283, 6.928], [4.834, 8.659, 7.693], [3.55, 8.438, 5.4], [6.615, 0.142, 9.903], [1.484, 5.181, 7.09], [7.299, 7.582, 7.678], [9.27, 4.664, 14.953], [7.692, 9.515, 9.42], [5.788, 1.19, 13.909], [5.354, 0.035, 6.059], [3.645, 9.264, 12.596], [2.321, 7.546, 6.022], [7.665, 2.449, 19.528], [9.636, 9.277, 16.292], [3.646, 4.342, 24.549], [6.091, 7.836, 24.596], [7.305, 9.416, 19.121], [6.411, 6.084, 22.784], [7.528, 0.837, 23.064], [7.662, 0.564, 20.908], [3.69, 6.081, 22.588], [7.832, 7.918, 21.048], [2.477, 7.803, 20.966], [8.945, 9.584, 22.587], [7.528, 4.336, 23.07], [8.899, 7.837, 24.545], [3.645, 0.837, 24.54], [2.279, 7.834, 23.066], [6.086, 0.832, 24.589], [3.646, 5.991, 20.518], [5.323, 2.44, 18.872], [7.407, 0.895, 17.572], [8.672, 6.232, 20.354], [6.785, 8.155, 16.509], [8.892, 0.839, 24.541], [9.535, 6.316, 17.231], [9.243, 0.683, 16.994], [10.193, 6.084, 24.173], [3.96, 5.346, 16.772], [2.28, 4.336, 23.07], [4.944, 9.582, 24.168], [6.41, 2.587, 22.782], [1.165, 9.585, 22.786], [6.662, 4.135, 19.056], [5.036, 7.293, 14.704], [6.09, 4.332, 24.6], [2.484, 5.756, 18.903], [8.938, 2.59, 22.588], [4.942, 6.083, 24.176], [2.276, 0.836, 23.069], [3.689, 2.592, 22.59], [9.604, 4.13, 17.245], [7.531, 7.834, 23.07], [3.854, 2.608, 20.441], [1.16, 6.084, 22.779], [10.327, 1.029, 20.724], [2.447, 4.007, 12.017], [4.816, 7.738, 20.021], [9.358, 2.786, 20.409], [8.897, 4.342, 24.546], [3.692, 9.582, 22.584], [1.159, 2.585, 22.779], [2.526, 0.865, 20.806], [2.489, 2.686, 18.899], [2.615, 4.248, 21.066], [7.749, 4.434, 20.94], [1.177, 0.888, 19.139], [2.73, 9.013, 15.108], [10.192, 9.584, 24.175], [6.059, 8.038, 18.354], [0.841, 7.832, 24.596], [0.835, 0.836, 24.598], [4.941, 2.585, 24.175], [4.939, 4.533, 20.105], [0.84, 4.332, 24.596], [3.486, 2.756, 16.298], [3.648, 7.835, 24.538], [3.849, 9.552, 20.452], [10.19, 2.585, 24.173], [3.4, 6.894, 15.634], [4.157, 8.048, 17.244], [8.995, 9.568, 20.4], [6.415, 9.583, 22.776], [8.938, 6.087, 22.588], [10.127, 7.057, 14.401], [10.14, 2.26, 18.445], [2.39, 9.488, 18.993], [6.841, 9.08, 13.959], [1.404, 7.539, 19.072], [3.331, 9.834, 17.06], [9.785, 2.852, 14.073], [10.047, 10.136, 18.681], [4.191, 1.8, 14.743], [4.879, 10.042, 18.564], [10.309, 7.6, 16.195], [10.088, 7.684, 19.964], [1.565, 7.597, 16.886], [8.842, 5.718, 12.497], [7.076, 6.276, 19.025], [7.536, 6.616, 14.562], [6.479, 0.823, 19.284], [8.428, 0.605, 15.016], [9.911, 2.387, 16.03], [2.65, 5.756, 14.145], [1.808, 0.455, 17.139], [7.537, 0.281, 13.528], [1.151, 4.457, 16.739], [8.061, 2.292, 13.022], [5.046, 0.77, 20.73], [2.753, 4.063, 17.449]]}, "structure_after_r2SCAN": {"cell_angstrom": [10.5, 10.5, 30.0], "elements": "Si Si O O Si O O Si O Si Si Si O O O O Si Si O O O O Si O O O O O Si O Si O O O O O Si O Si O Si O O O O O O O O O Si O Si Si Si Si O Si O O O O O Si Si O O O O O O Si O O O O O O Hf O O O O O Hf O O Hf O Hf O O Hf O O O Hf Hf O Hf Hf O O Hf O O O O Hf Hf O Hf Hf Hf O O O O Hf O O O O O O O Hf O Hf Hf O O Hf O O O O Hf Hf Hf O Hf O O O O O O In Ta In O Ta O Ta O O O O O Ta O O O O Ta O O O Ta", "tags": "10011110111001011101001010100101101010011100011111101000111000010011101011221221211222222111112112122221121222212121111222111111212221212121112211111111111111111111111111", "positions_angstrom": [[8.899, 5.856, 14.044], [10.06, 7.42, 6.499], [2.42, 7.739, 7.637], [3.519, 8.338, 10.073], [3.389, 4.657, 13.105], [0.816, 3.4, 9.765], [6.524, 5.492, 10.417], [6.4, 3.985, 7.045], [5.324, 10.044, 10.645], [2.531, 9.704, 13.635], [7.455, 2.59, 11.574], [7.18, 6.887, 6.192], [9.618, 8.591, 7.55], [2.787, 0.804, 13.924], [2.889, 2.609, 8.561], [1.074, 9.45, 12.961], [1.002, 3.865, 11.324], [7.823, 4.814, 9.712], [6.654, 5.325, 6.102], [0.606, 5.442, 11.311], [2.307, 5.9, 5.841], [6.117, 7.909, 5.462], [5.371, 4.665, 11.181], [0.992, 3.598, 7.035], [4.269, 4.242, 10.111], [8.722, 7.001, 5.633], [10.012, 7.812, 11.462], [6.251, 1.048, 8.609], [8.091, 9.01, 7.915], [6.022, 3.291, 11.742], [3.432, 8.661, 8.487], [2.724, 0.383, 10.765], [7.73, 3.915, 17.283], [0.709, 1.144, 8.483], [8.299, 3.48, 10.534], [4.889, 4.062, 7.615], [9.737, 6.256, 11.246], [2.571, 5.163, 8.316], [4.986, 8.916, 6.087], [0.455, 9.891, 10.343], [1.621, 0.177, 9.52], [9.101, 10.095, 12.366], [0.806, 8.001, 5.595], [0.138, 6.085, 7.259], [6.625, 2.439, 6.464], [4.556, 0.319, 16.057], [7.268, 1.049, 11.052], [9.822, 4.48, 19.334], [0.163, 2.843, 12.223], [8.985, 5.929, 9.832], [3.803, 9.658, 11.027], [2.778, 10.134, 8.48], [10.412, 9.34, 11.794], [1.266, 2.675, 8.37], [3.678, 4.028, 8.681], [6.469, 0.862, 6.984], [4.606, 5.45, 12.343], [6.552, 7.705, 14.888], [4.109, 3.387, 13.83], [7.447, 4.266, 8.244], [7.717, 10.283, 6.928], [4.834, 8.659, 7.693], [3.55, 8.438, 5.4], [6.613, 0.127, 9.892], [1.484, 5.181, 7.09], [7.299, 7.582, 7.678], [9.306, 4.54, 14.88], [7.69, 9.501, 9.416], [5.823, 1.056, 13.836], [5.354, 0.035, 6.059], [3.671, 9.23, 12.573], [2.321, 7.546, 6.022], [7.703, 2.336, 19.476], [9.63, 9.137, 16.265], [3.711, 4.226, 24.457], [6.156, 7.72, 24.505], [7.348, 9.292, 19.039], [6.476, 5.968, 22.693], [7.592, 0.72, 22.973], [7.732, 0.438, 20.818], [3.755, 5.965, 22.497], [7.887, 7.79, 20.954], [2.521, 7.688, 20.868], [9.009, 9.468, 22.496], [7.593, 4.219, 22.979], [8.963, 7.72, 24.454], [3.71, 0.721, 24.448], [2.344, 7.717, 22.974], [6.151, 0.715, 24.498], [3.696, 5.884, 20.43], [5.378, 2.319, 18.777], [7.48, 0.794, 17.501], [8.714, 6.112, 20.254], [6.807, 8.051, 16.438], [8.957, 0.722, 24.449], [9.549, 6.192, 17.176], [9.305, 0.566, 16.936], [10.257, 5.968, 24.082], [4.047, 5.252, 16.706], [2.344, 4.219, 22.979], [5.009, 9.466, 24.076], [6.474, 2.47, 22.69], [1.229, 9.468, 22.695], [6.71, 4.01, 18.95], [5.041, 7.25, 14.626], [6.155, 4.215, 24.508], [2.525, 5.646, 18.821], [9.003, 2.473, 22.496], [5.006, 5.966, 24.084], [2.341, 0.72, 22.977], [3.754, 2.476, 22.498], [9.676, 4.005, 17.178], [7.596, 7.718, 22.978], [3.916, 2.501, 20.35], [1.225, 5.967, 22.688], [10.403, 0.929, 20.655], [2.473, 3.937, 11.984], [4.875, 7.633, 19.955], [9.407, 2.669, 20.332], [8.961, 4.226, 24.454], [3.757, 9.466, 22.492], [1.224, 2.468, 22.687], [2.596, 0.755, 20.717], [2.547, 2.581, 18.821], [2.685, 4.137, 20.975], [7.787, 4.332, 20.842], [1.236, 0.789, 19.078], [2.761, 8.941, 15.07], [10.256, 9.467, 24.084], [6.103, 7.916, 18.282], [0.906, 7.716, 24.504], [0.9, 0.72, 24.506], [5.006, 2.468, 24.083], [4.96, 4.432, 19.94], [0.904, 4.216, 24.505], [3.533, 2.679, 16.236], [3.713, 7.719, 24.447], [3.911, 9.445, 20.371], [10.255, 2.469, 24.081], [3.44, 6.8, 15.596], [4.164, 7.945, 17.208], [9.044, 9.433, 20.316], [6.48, 9.467, 22.685], [9.003, 5.97, 22.496], [10.094, 6.956, 14.337], [10.184, 2.147, 18.376], [2.438, 9.384, 18.917], [6.936, 8.958, 13.897], [1.458, 7.446, 18.972], [3.391, 9.756, 16.995], [9.844, 2.723, 14.021], [10.111, 10.023, 18.619], [4.247, 1.718, 14.689], [4.924, 9.943, 18.492], [10.313, 7.47, 16.131], [10.133, 7.57, 19.86], [1.584, 7.45, 16.783], [8.806, 5.648, 12.445], [7.113, 6.159, 18.925], [7.505, 6.448, 14.533], [6.545, 0.71, 19.208], [8.501, 0.509, 14.944], [10.001, 2.267, 15.971], [2.66, 5.651, 14.13], [1.863, 0.36, 17.069], [7.578, 0.181, 13.473], [1.221, 4.361, 16.667], [8.078, 2.24, 13.015], [5.117, 0.659, 20.66], [2.817, 3.986, 17.397]]}, "run_times": ["melt and quench of 2 cells with the learned potential PET-MAD, 64 runs (170 atoms): 2,376 to 5,275 s each on 4 vCPUs (AMD EPYC, Intel Xeon).", "r²SCAN relaxation, 128 runs (170 atoms): 103 to 959 s each on 16 vCPUs (AMD EPYC, Intel Xeon).", "HSE06 single point, 4 runs (170 atoms): 453 to 756 s each on 16 vCPUs (AMD EPYC, Intel Xeon)."]}